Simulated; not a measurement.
{"formula": "RbAlSiO4", "space_group": "Pna2_1", "property": "surface energy and band edges", "of": {"face": "(1 0 0)", "termination": "half a plane of Rb2O2, with AlSi at 1.63 Å, 6 O at 2.15 Å, AlSi at 2.67 Å, Rb2O2 at 4.34 Å and AlSi at 6.01 Å beneath it as cut"}, "method": {"name": "r²SCAN on a slab", "program": "dft"}, "notes": ["The cut leaves half of one plane on each side, and a face that ends in a whole plane can have very different values.", "The cut breaks 24.5 Rb–O (2.90 to 3.49 Å) and 4.1 Al–O (1.73 Å) bonds per nm², for the two new faces together.", "The slab is bare and stoichiometric. A learned potential (PET-OMat) chose its cut and starting positions, from which r²SCAN relaxed it, with its middle held.", "The remaining notes are on the crystal's structure and ground state.", "The gap in r²SCAN is typically 20 to 30% too narrow, by our tests."], "caution": "Some of these results are doubtful; see the notes after them.", "values": {"surface_energy_J_per_m2": null, "ionisation_energy_eV": null, "electron_affinity_eV": null}, "structure": {"cell": {"a": 8.756, "b": 9.209, "c": 5.324}, "sites": [["Rb", "4a", 0.0011, 0.2065, 0], ["Al", "4a", 0.1875, 0.5832, 0.0196], ["Si", "4a", 0.1934, 0.416, 0.52], ["O", "4a", 0.0097, 0.415, 0.5184], ["O", "4a", 0.2423, 0.9595, 0.743], ["O", "4a", 0.2429, 0.0337, 0.2237], ["O", "4a", 0.2476, 0.7564, 0.1024]], "relaxed_in": "r²SCAN", "starting_structure": "a calculated one from the Materials Project", "slab": {"atoms": 84, "thickness_A": 26.3, "surface_cell": {"a": 5.32, "b": 9.21, "gamma": 90.0}}}, "ground_state": {"method": "r²SCAN", "program": "dft", "energy_above_hull_meV_per_atom": 0, "magnetic_order": "none"}, "notes_on_the_results": {"notes": ["More than 3.5 Å below the face, neighbouring atoms move 0.5 Å against each other as the slab relaxes, so it may no longer be a piece of this crystal. So its figures are unreliable, and none is given as a value."], "on_the_method": {"known_error": "None applies, since it gives no value."}}, "run_times": {"this_property": ["The learned potential PET-OMat, first guess at the structure, which DFT may not use (28 atoms): 11 s on 4 vCPUs (AMD EPYC).", "The learned potential PET-OMat, screening and relaxations of candidate slabs, 3 runs (at most 128 atoms): from 3.7 min (1 face) to 13 min (13 faces) on 16 vCPUs, summing to 21 min.", "r²SCAN relaxation in a fixed cell, 6 runs (8 k-points, cell with vacuum): from 39 s (56 atoms, 6 steps) to 99 s (84 atoms, 7 steps) on 16 vCPUs, summing to 6.1 min.", "r²SCAN single point, 6 runs (cell with vacuum): from 20 s (56 atoms, 8 k-points) to 50 s (84 atoms, 12 k-points) on 16 vCPUs, summing to 3.0 min.", "r²SCAN single point, 3 runs (28 atoms): from 17 s to 20 s (both of those: 36 k-points) on 4 vCPUs (AMD EPYC), summing to 55 s.", "r²SCAN single point with band energies, 3 runs (84 atoms, cell with vacuum): from 70 s (12 k-points, bands at 18 k-points) to 1.7 min (12 k-points, bands at 29 k-points) on 16 vCPUs (AMD EPYC), summing to 4.4 min.", "r²SCAN single point with band energies, 2 runs (28 atoms, bands at 1 k-point): 13 s (16 k-points) and 15 s (18 k-points) on 4 vCPUs (AMD EPYC).", "HSE06 single point with band energies (28 atoms, 18 k-points, bands at 1 k-point): 22 s on 16 vCPUs (AMD EPYC).", "Together these used 9.5 vCPU-hours.", "These runs were for 3 cuts of its faces together."]}}